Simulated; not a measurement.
{"formula": "LaSeS", "space_group": "P2_1/c", "property": "spin–orbit splittings at the band edges", "method": {"name": "r²SCAN with spin–orbit coupling", "program": "dft", "known_error": "In our tests on 11 semiconductors with no atom heavier than tellurium, r²SCAN's split-off energies were typically 5% under the measured ones (in Carrier and Wei, arXiv:cond-mat/0403409), while its gaps are usually too narrow, and its spin splittings have had only one test against measurement (Sakano et al., arXiv:1205.3005)."}, "notes": ["The bands, and so the gap, were made self-consistent with spin–orbit coupling, with no atom moved.", "The crystal has an inversion, which with time reversal keeps every level twofold, so no band's spins are split.", "Coordinates of k are in the reciprocal axes of the conventional cell."], "caution": "The crystal's structure or ground state is in some doubt; see the notes after the results.", "structure": {"cell": {"a": 8.403, "b": 4.189, "c": 8.397, "beta": 90.19}, "sites": [["La", "4e", 0.2142, 0.2162, 0.3724], ["Se", "4e", 0.4976, 0.6779, 0.3829], ["S", "4e", 0.1336, 0.7389, 0.126]], "relaxed_in": "r²SCAN", "starting_structure": "a calculated one from the Materials Project"}, "values": {"r²SCAN_gap_without_the_coupling_eV": 0.11, "r²SCAN_gap_with_the_coupling_eV": 0.09, "valence_top_at": "zone-boundary point k = (0.5, 0.5, −0.5)", "conduction_bottom_at": "Γ", "valence_spin_splitting_meV": 0, "valence_spin_splitting_coefficient_α_eV_Å": 0, "conduction_spin_splitting_meV": 0, "conduction_spin_splitting_coefficient_α_eV_Å": 0}, "ground_state": {"method": "r²SCAN", "program": "dft", "energy_above_hull_meV_per_atom": 0, "magnetic_order": "none"}, "notes_on_the_results": {"notes": ["Without the coupling, neither edge is a threefold level that lies clear of the other bands, so no split-off energy is given.", "The remaining notes are on the crystal's structure and ground state.", "In r²SCAN, a gap as narrow as this crystal's is often half the real one, or less."]}, "run_times": {"this_property": ["r²SCAN+SOC single point with band energies (12 atoms, 60 k-points, with a search for the band edges over many further k-points): 19 s on 16 vCPUs (AMD EPYC)."]}}